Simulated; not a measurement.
{"step": "Ru(C6H6)(chd)* → Ru(C6H6)* + chd*", "abbreviations": {"chd": "1,3-cyclohexadiene, C6H8", "C6H6": "benzene, C6H6"}, "face": "Ru(10-11)", "about": "Part of a network of reactions for the thermal atomic layer deposition of Ru on itself. The slab was cut from the crystal at rev-vdW-DF2's lattice (a = 2.711, c = 4.276 Å), and is 6.5 Å thick, with its lowest 50% of atoms held. In rev-vdW-DF2 its surface energy is 10% above that of the lowest face that was tried, (0001). In rev-vdW-DF2's tests of this slab with Cl, CO and an adatom, a finer k-mesh than the energies' moved an energy of adsorption by up to 0.02 eV (1.0%), a wider cell (where the site was the same) by 0.008 eV (0.4%), and more held layers by 0.09 eV (4.8%), where the percentages are of those energies' mean size.", "method": "Plane-wave PAW DFT in our DFT code. rev-vdW-DF2 made the structures and vibrations, from starts that learned potentials proposed, and r²SCAN+rVV10, optB88-vdW and RPBE are single points on those structures. optB88-vdW is close kin to rev-vdW-DF2, so their agreement shows little, and RPBE has no dispersion, so it binds large fragments too weakly. A star marks what is adsorbed. Each fragment is alone in its cell on a clean face, where a film that grows is crowded and rough. Energies are electronic, with no zero-point energy unless they say so. The slab is Ru96, with its lowest 48 atoms held, in a cell of 1.59 nm² by 27.5 Å, with a dipole correction. Its k-mesh is 2×2 shifted for structures and 2×2 shifted for energies, which are extrapolated from a Gaussian smearing of 0.2 eV. Each energy had a search for lower electronic states. rev-vdW-DF2's also tested for a magnet, and the other methods have spin only where it found one. Wavenumbers are with the slab held still, so by the reduced mass the stretch of a bond to one of its atoms is too low, by up to about half where that atom is much the lighter. Reactants and products are each at their lowest found, and apart, from runs that aren't among those timed here. For a metal complex that any cycle doses, a whole silane, H2, O2, O3 and N2O, that is only among the forms in which it lands from the gas. Free molecules and solids were relaxed in rev-vdW-DF2 too, in cells and meshes of their own, and each method has one cutoff for them and the slab. Atoms count as bonded within 1.22 times the sum of their covalent radii plus 0.1 Å, and hollows of different stacking aren't told apart.", "search": "The learned potential PET-MAD began 64 scans, and refined the lowest, which it also tried at 24 other places. Another learned potential climbed from 32 copies of the lowest tops. DFT tried 2 of the lowest paths, and a lower one may exist. Moves between sites and conformers are taken to be faster than the step. One calculator jumped between all these structures, which is the likely cause of any warning on its trajectory's energy.", "known_errors": ["Against 15 barriers of small molecules on Ru, Rh, Ir and NiAl, derived from measurements (three are those of functionals that match molecular beams, one of them RPBE), the mean absolute error was 0.41 eV (46% of the mean size) in rev-vdW-DF2, 0.50 (55%) in r²SCAN+rVV10, 0.35 (39%) in optB88-vdW and 0.16 (18%) in RPBE. On average rev-vdW-DF2 put the 7 from the gas 0.56 eV (77%) too low, the 5 splittings on the surface 0.29 eV (31%) too low and the 3 recombinations 0.28 eV (22%) too high. In rev-vdW-DF2, 29 differences between them of over 0.2 eV (0.87 on average) were 58% off, and 86% had the right sign. So rev-vdW-DF2 missed our pass mark (0.2 eV and 25%, with differences under 50% off and 85% right in sign). RPBE met it. Trends between faces are barely tested. No measured case had a halogen, a precursor or a large ligand, or was on Mo or a silicide.", "In all 26 whole reactions that were checked against tabulated enthalpies (of metal halides, carbonyls and RuO₄), all four methods put the way from the gaseous precursor to the film too far uphill, by a mean 1.6 to 1.9 eV a molecule (47% to 57% of the mean size). Their spread doesn't show this error, and how it's shared among the steps is unknown.", "A random 162 steps were searched again on PET-MAD alone, about three times as hard and from another seed. In rev-vdW-DF2 its top was over 0.1 eV lower (about 14% of a typical barrier) in 24, and that much higher in 11. Only 10 of the lower ones were converged saddles that lead to the products, and those were at most 0.5 eV lower.", "As a test of the program alone, VASP made r²SCAN+rVV10 single points on the same structures for 1099 steps of smaller fragments without spin. Its barriers differed from our DFT code's by a mean 0.004 eV (0.6% of their mean size), and by at most 0.03."], "outcome": "On the lowest proposed path DFT couldn't converge this step's saddle, so the barrier is only an estimate, which may be too high or too low. The top is no stationary point: DFT relaxed it with its reacting coordinates held where PET-MAD's path was highest, and with springs on any other bond within the adsorbate that was about to part. Its distances from the slab were held too, as a first relaxation slid away from that point or was otherwise unsound. ", "reaction_energy_eV": {"rev-vdW-DF2": -3.07, "r²SCAN+rVV10": -3.39, "optB88-vdW": -2.81, "RPBE": -1.51, "range": "1.88 eV, 70% of their mean size (0.58 eV without RPBE)", "signs": "agree"}, "in_rev-vdW-DF2": {"apart": {"Ru(C6H6)(chd)*": "C to 1 Ru (×5)", "Ru(C6H6)*": "Ru to 4 Ru; C to 1 Ru (×5)", "chd*": "C to 2 Ru (×2); H to 1 Ru (×2); C to 1 Ru (×2)"}, "at_the_top": {"bonds_to_the_slab_Å": {"C2–Ru(s)": [2.23], "H3–Ru(s)": [1.82], "C4–Ru(s)": [2.18, 2.21], "H5–Ru(s)": [1.79], "C6–Ru(s)": [2.34]}, "own_bonds_Å": {"Ru1–C2": 2.21, "C2–H3": 1.19, "Ru1–C4": 2.21, "C2–C4": 1.49, "C4–H5": 1.27, "C4–C6": 1.47, "C6–C8": 1.52, "C8–C11": 1.54, "Ru1–C14": 2.1, "C2–C14": 1.47, "C11–C14": 1.51, "Ru1–C16": 2.29, "Ru1–C18": 2.36, "C16–C18": 1.41, "Ru1–C20": 2.25, "C18–C20": 1.42, "Ru1–C22": 2.15, "C20–C22": 1.43, "Ru1–C24": 2.17, "C22–C24": 1.43, "Ru1–C26": 2.21, "C16–C26": 1.42, "C24–C26": 1.42}, "bader_charge_e": -0.11, "bader_charges_e": {"Ru1": 0.64, "C2": -0.26, "C4": -0.29, "C6": -0.18, "C8": 0.04, "C11": 0.05, "C14": -0.1, "C16": -0.08, "C18": -0.05, "C20": -0.06, "C22": -0.08, "C24": -0.07, "C26": -0.09}, "work_function_eV": {"clean": 5.2, "with_it": 3.82}, "d_band_centre_of_the_bonded_atoms_when_clean_eV": -1.37, "largest_move_of_a_slab_atom_Å": 0.12, "wavenumbers_cm-1": "56i 24 29 42 67 85 104 125 158 204 216 244 260 330 338 368 410 418 441 489 549 551 585 596 614 706 723 733 765 774 802 818 844 868 900 903 912 924 940 948 968 973 986 992 1004 1077 1116 1124 1128 1131 1136 1178 1200 1219 1264 1296 1315 1315 1342 1374 1393 1409 1419 1421 1426 1481 1491 1504 2028 2514 2814 2944 2962 3005 3050 3066 3083 3088 3093 3098 3107"}}, "notes": ["Ru(C6H6)(chd)* is taken as it lands from the gas, with no full bond from its Ru to the slab. A form with one may be much lower, and may be the one in which it lands on another face.", "Whatever has over nine atoms other than H is in a wider cell than the rest. Each energy is taken against its own cell's clean slab."], "notes_on_the_results": {"doubts": ["Ru(C6H6)* has a ring that lies on the slab, and holds its Ru by only one carbon, so it's well on the way to splitting."]}, "run_times": ["a search for a fragment's poses with the learned potential PET-MAD (123 atoms): 1,108 s on 16 vCPUs (AMD EPYC).", "a search for a step's saddles with the learned potential PET-MAD (123 atoms): 6,249 s on 16 vCPUs (AMD EPYC).", "rev-vdW-DF2 search for a saddle and its ends in our DFT code, with the learned potential PET-MAD choosing the steps (123 atoms): 18,167 s on 16 vCPUs (Intel Xeon).", "rev-vdW-DF2 relaxation of a slab in our DFT code (96 atoms): 107 s on 16 vCPUs (Intel Xeon).", "rev-vdW-DF2 single point on a slab in our DFT code, with a search for lower electronic states, 3 runs (96 to 123 atoms): 41 to 631 s each on 16 vCPUs (AMD EPYC).", "r²SCAN+rVV10 single point on a slab in our DFT code, with a search for lower electronic states, 2 runs (96 to 123 atoms): 284 to 1,104 s each on 16 vCPUs (AMD EPYC, Intel Xeon).", "optB88-vdW single point on a slab in our DFT code, with a search for lower electronic states, 2 runs (96 to 123 atoms): 58 to 122 s each on 16 vCPUs (AMD EPYC, Intel Xeon).", "RPBE single point on a slab in our DFT code, with a search for lower electronic states, 2 runs (96 to 123 atoms): 48 to 68 s each on 16 vCPUs (AMD EPYC).", "searches for saddles and their ends with a learned potential, and not DFT (123 atoms): 31 s on one shared H100.", "rev-vdW-DF2 relaxation of a held top in our DFT code, with the learned potential PET-MAD choosing the steps (123 atoms): 345 s on 16 vCPUs (AMD EPYC).", "rev-vdW-DF2 force constants of an adsorbate by finite differences in our DFT code, 5 runs (123 atoms): 1,065 to 2,009 s each on 16 vCPUs (AMD EPYC, Intel Xeon)."]}